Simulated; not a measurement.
{"formula": "Fr2LiYbCl6", "space_group": "Fm-3m", "property": "refractive index and optical absorption", "method": {"name": "r²SCAN+rVV10 by independent particles, moved to HSE06's gap, without excitons, local fields, phonons or spin–orbit coupling", "program": "dft", "known_error": "We have no test on compounds of ytterbium, and in our tests on 54 other crystals with direct gaps over 1.2 eV, it missed the refractive index measured below the gap by 3% on average."}, "notes": ["Spin–orbit coupling, which is left out, splits a partly filled f shell, and may change the gap and this spectrum markedly.", "The onsets share the error of HSE06's gap. We have no test on such magnets, and in our tests on 44 magnetic insulators of 3d metals HSE06 missed the measured gap by 0.7 eV on average.", "Coordinates of k are in the reciprocal axes of the conventional cell.", "The remaining notes are on the crystal's structure and ground state.", "Nearly all the compounds of Fr from which the hull is built are copies of like elements' compounds, so a missing competing phase is likelier than usual.", "r²SCAN binds trivalent Yb too weakly, by about 0.6 eV for each Yb atom beyond its usual error, and divalent YbCl₂ by 0.4, in our tests against measurement. It also puts Yb's filled 4f levels too high, which narrows the gap of a compound of divalent Yb or closes it.", "Beside the open 4f shell of trivalent Ce, Eu or Yb, the gap in r²SCAN+rVV10 usually opens at the 4f levels, and was 4 to 8 times too narrow in our tests on five oxides.", "r²SCAN+rVV10 can choose the wrong magnetic order, or give one to a crystal that really has none."], "caution": "Some of these results are doubtful; see the notes after them.", "structure": {"cell": {"a": 10.408}, "sites": [["Fr", "8c", 0.25, 0.25, 0.25], ["Li", "4a", 0, 0, 0], ["Yb", "4b", 0.5, 0.5, 0.5], ["Cl", "24e", 0.2505, 0, 0]], "relaxed_in": "r²SCAN+rVV10", "starting_structure": "a guess, made by putting other elements into another crystal's structure, with its cell estimated from like compounds, by learned potentials and a fit to DFT's volumes"}, "values": {"refractive_index_at_long_wavelengths": 1.69, "electronic_permittivity": 2.86, "refractive_index_at_589_nm": 1.72, "abbe_number": 34, "onset_of_direct_absorption_at_1_per_μm_eV": 3.51, "onset_above_band_gap_eV": 0.04, "onset_of_direct_absorption_at_10_per_μm_eV": 3.81, "direct_absorption_at_589_nm_per_μm": 0, "efficiency_of_an_ideal_solar_cell_0.5_μm_thick_by_direct_absorption_percent": 1.2}, "ground_state": {"method": "r²SCAN+rVV10", "program": "dft", "energy_above_hull_meV_per_atom": 0, "magnetic_order": "ferromagnetic", "kind_of_order_is_decided_in_this_method": false}, "notes_on_the_results": {"notes": ["The shift to HSE06's gap, of 2.87 eV, is probably set by d or f levels. It would then be false for the other transitions, and this spectrum far from the real one.", "Every transition is moved up by 2.87 eV, which makes the least direct gap 3.50 eV, as in HSE06. The band gap in HSE06 is 3.47 eV, and without phonons nothing is absorbed between the two.", "The transition across r²SCAN+rVV10's least direct gap, at a point near k = (0.35, 0.33, 0.18), is forbidden or nearly so: its Kane energy 2|p|²/m is under 0.01 eV. No transition at that point up to 3.0 eV higher has a mean Kane energy of 1 eV.", "The polarisations' onsets lie close together: their spread, from where one reaches 1 per μm to where all do, is 0.07 eV.", "Up to 11 eV, the mean ε₂, smoothed by 0.1 eV, has peaks of 0.78 at 3.8 eV and 3.9 at 9.6 eV.", "The shift exceeds the gap that it corrects, so the strength of the absorption near the edge is uncertain. Where that absorption is strong, the index is uncertain too, even at long wavelengths. In a magnet one shift for all transitions is crude, and those within an ion's own shell, which colour many such crystals, are missing. Its magnetic order, with its orbitals, has less symmetry than the given structure, and so adds to any difference between polarisations. Domains, or warmth, would average that part out. r²SCAN+rVV10 misplaces the f levels of Yb, so the transitions from or to them are unreliable.", "The order of its spins splits polarisations that the given structure makes alike, so the spread of the onsets is unsure, and the birefringence may owe something to that order.", "The remaining notes are on the crystal's structure and ground state.", "The magnetic order is undecided, since the states that were compared may fill their orbitals differently.", "A distortion to a lower symmetry strains the crystal by up to 0.5%, which is averaged out in the structure that is given."]}, "run_times": {"this_property": ["HSE06 single point with band energies (10 atoms, 3×3×3 k-mesh, bands at 4 k-points, spin-polarised): 5.2 min on 16 vCPUs (Intel Xeon).", "r²SCAN+rVV10 single point with independent-particle optics, 2 runs (10 atoms, 5×5×5 k-mesh, spin-polarised): 2.1 min (1 k-point for the optics, 21 empty bands) and 14 min (56 empty bands, k·p interpolation between the k-points) on 4 vCPUs (Intel Xeon).", "Together these used 2.5 vCPU-hours."]}}